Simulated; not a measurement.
{"formula": "C4H6ClLiN2", "space_group": "Pca2_1", "property": "Seebeck coefficient against doping and temperature", "of": {"carriers": "electrons"}, "method": {"name": "Boltzmann equation at a constant relaxation time, on r²SCAN's bands with spin–orbit coupling and without rVV10", "program": "The DFT code and BoltzTraP2 26.3.1", "known_error": "In our only tests with gaps over 1 eV in r²SCAN, on three oxides and TiCoSb, whose gaps reach 2.2 eV, it fell short of all 14 measured coefficients, typically by a third. Our checks add no k-points between the lines that a note describes, so a value can occasionally be off by several times what they show, above all where many bands cross near an edge, as in a supercell."}, "notes": ["Each mass is that of one parabolic band with as many electrons and the same conductivity or Seebeck coefficient.", "The values without an axis are for grains of all orientations side by side.", "While one sign of carrier conducts, the coefficient depends on how the relaxation time changes with energy, and not on its length. The second set of values has scattering in proportion to the density of states, which in doped crystals missed measurements by more, nearly always falling short, and sometimes had the wrong sign.", "Doping only moves the Fermi level in the static crystal's bands, which is crude at 10²¹ per cm³. Phonon drag and polarons are left out, and whether the crystal can be so doped or so heated isn't calculated.", "The remaining notes are on the crystal's structure and ground state.", "The gap in r²SCAN+rVV10 is typically 20 to 30% too narrow, by our tests."], "caution": "Some of these results are doubtful; see the notes after them.", "structure": {"cell": {"a": 7.314, "b": 12.558, "c": 7.405}, "sites": [["Li", "4a", 0.0927, 0.2463, 0], ["C", "4a", 0.0432, 0.8801, 0.0411], ["C", "4a", 0.0481, 0.9942, 0.0242], ["C", "4a", 0.0826, 0.5476, 0.0289], ["C", "4a", 0.2288, 0.6219, -0.0008], ["N", "4a", 0.0535, 0.0856, 1.0103], ["N", "4a", 0.1517, 0.6804, 0.4777], ["H", "4a", -0.0303, 0.5884, 0.097], ["H", "4a", 0.0009, 0.8435, 0.9137], ["H", "4a", 0.0552, 0.1436, 0.6446], ["H", "4a", 0.0343, 0.5173, 0.8995], ["H", "4a", 0.1321, 0.4806, 0.1101], ["H", "4a", 0.1786, 0.8507, 0.0776], ["Cl", "4a", 0.22, 0.3035, 0.2688]], "relaxed_in": "r²SCAN+rVV10", "starting_structure": "a measured one from the Crystallography Open Database"}, "values": {"net_doping_per_cm3": [1e+18, 1e+19, 1e+20, 1e+21], "seebeck_coefficient_microvolt_per_K": {"300 K": [-639, -441, -248, -93], "600 K": [-734, -536, -339, -153], "900 K": [-782, -584, -386, -193]}, "seebeck_coefficient_with_scattering_by_density_of_states_microvolt_per_K": {"300 K": [-583, -385, -191, -19], "600 K": [-680, -482, -286, -106], "900 K": [-743, -545, -348, -162]}, "seebeck_coefficient_by_axis_microvolt_per_K": {"a": {"300 K": [-651, -453, -260, -104], "600 K": [-750, -552, -355, -170], "900 K": [-799, -601, -403, -210]}, "b": {"300 K": [-648, -452, -272, -150], "600 K": [-755, -556, -360, -164], "900 K": [-794, -596, -398, -201]}, "c": {"300 K": [-629, -431, -235, -68], "600 K": [-716, -518, -320, -134], "900 K": [-763, -564, -366, -173]}}, "conductivity_over_relaxation_time_1e18_per_ohm_m_s": {"300 K": [0.0055, 0.055, 0.52, 3.4], "600 K": [0.003, 0.03, 0.29, 2.3], "900 K": [0.0021, 0.021, 0.21, 1.8]}, "conductivity_over_relaxation_time_by_axis_1e18_per_ohm_m_s": {"a": {"300 K": [0.0058, 0.058, 0.56, 4.0], "600 K": [0.0035, 0.035, 0.35, 2.9], "900 K": [0.0027, 0.027, 0.26, 2.4]}, "b": {"300 K": [0.0017, 0.017, 0.15, 1.4], "600 K": [0.0011, 0.011, 0.11, 0.98], "900 K": [0.00084, 0.0083, 0.083, 0.75]}, "c": {"300 K": [0.009, 0.09, 0.85, 4.7], "600 K": [0.0043, 0.043, 0.42, 3.1], "900 K": [0.0028, 0.028, 0.27, 2.2]}}, "fermi_level_above_the_conduction_band_bottom_eV": {"300 K": [-0.13, -0.08, -0.01, 0.07], "600 K": [-0.34, -0.22, -0.1, 0.03], "900 K": [-0.57, -0.39, -0.21, -0.01]}, "conductivity_mass_in_electron_masses": {"300 K": [5.1, 5.1, 5.4, 8.4], "600 K": [9.4, 9.4, 9.7, 12], "900 K": [13, 14, 14, 16]}, "seebeck_mass_in_electron_masses": {"300 K": [3.1, 3.1, 3.1, 3.3], "600 K": [3.2, 3.2, 3.2, 3.1], "900 K": [3.1, 3.1, 3.1, 3.0]}, "highest_power_factor_over_relaxation_time_1e10_W_per_m_K2_s": {"300 K": 3.7, "600 K": 5.7, "900 K": 6.7}, "doping_at_that_power_factor_per_cm3": {"300 K": 3e+20, "600 K": 7e+20, "900 K": 1e+21}, "seebeck_coefficient_at_that_power_factor_microvolt_per_K": {"300 K": -168, "600 K": -185, "900 K": -193}, "gap_of_these_bands_eV": 5.14}, "ground_state": {"method": "r²SCAN+rVV10", "program": "dft", "energy_above_hull_meV_per_atom": 210, "magnetic_order": "none"}, "notes_on_the_results": {"notes": ["The electrons are so heavy that they may hop rather than move in bands, which the calculation assumes.", "The bands have a gap of 5.14 eV, against a gap of 5.14 eV without spin–orbit coupling.", "The sums count the calculated bands' states within 1.2 eV of the band edges, with BoltzTraP2's limit on the Fermi function's argument (fd._FD_XMAX) set to 60. For the second set, our script finds the mean squared velocity at each energy in bins of 0.005 meV, on up to eight randomly shifted k-meshes.", "BoltzTraP2 interpolated the bands from 126 k-points that symmetry leaves distinct, and misses further points near the edges by about 1 meV. The crystal's lattice planes lie up to 12.6 Å apart, so each k-point near a band edge was put on a line of 12 across the zone, at right angles to those planes. As a check, the sums were repeated with lines of half as many, and with a Fourier series that is smoother from one line to the next, each time with other random shifts. That changes the given tables of Seebeck coefficients and conductivities by 2% or less, with a coefficient's size taken as at least 86 μV/K and at most 500.", "The highest power factor is sought among the dopings of 10¹⁷ to 10²¹ per cm³ that give the coefficient the carriers' own sign, and leave the Fermi level within 0.5 eV of the gap. At 900 K it is still rising at one of those limits.", "The remaining notes are on the crystal's structure and ground state.", "Its volume ends 8% smaller than in the measured structure from which it began. The calculation leaves out thermal and zero-point expansion."]}, "run_times": {"this_property": ["r²SCAN single point (56 atoms, 18 k-points): 32 s on 4 vCPUs (AMD EPYC).", "r²SCAN single point (56 atoms, 75 k-points): 20 s on 16 vCPUs (AMD EPYC).", "r²SCAN single point with band energies, 2 runs (56 atoms, 18 k-points): 19 s (bands at 4 k-points) and 36 s (bands at 37 k-points) on 16 vCPUs (AMD EPYC).", "r²SCAN+SOC single point with band energies, 2 runs (56 atoms, 18 k-points): 27 s (bands at 18 k-points) and 2.9 min (bands at 66 k-points) on 16 vCPUs.", "r²SCAN+SOC single point with band energies (56 atoms, 18 k-points, bands at 72 k-points): 2.3 min on 16 vCPUs (Intel Xeon).", "BoltzTraP2, band interpolation and Boltzmann transport, 3 runs (56 atoms, 60 bands): from 47 s (126 irreducible k-points) to 56 s (72 irreducible k-points) on 4 vCPUs (AMD EPYC), summing to 2.5 min.", "Together these used 2.0 vCPU-hours."]}}